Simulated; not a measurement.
{"formula": "CaIrBO5", "space_group": "P-1", "property": "plasma frequency and Fermi velocity", "method": {"name": "r²SCAN", "program": "The DFT code and BoltzTraP2 26.3.1", "known_error": "In our tests on 28 metals, its plasma frequencies missed the measured ones by 13% in the median and were mostly too high, most of all in the magnets Fe and FeSn, at 1.7 and 2.6 times the measured."}, "notes": ["BoltzTraP2 interpolated the bands from 866 irreducible k-points. The sums over the Fermi surface are at 300 K, without spin–orbit coupling. The plasma frequency is Drude's, unscreened. All electrons are taken to have one mean free path λ, which isn't calculated. Correlations that make electrons heavier are left out.", "These are the figures of the magnetic order that is given, and can change much with that order.", "The remaining notes are on the crystal's structure and ground state.", "Without a U, r²SCAN can turn an insulating oxide or halide with moments into a metal.", "The magnetic orders were compared without spin–orbit coupling, which is strong on Ir, and can change which is lowest.", "r²SCAN can give a metal moments that are too large, or that the real one lacks, and can choose the wrong order."], "caution": "The crystal's structure or ground state is in some doubt; see the notes after the results.", "structure": {"cell": {"a": 5.241, "b": 5.25, "c": 6.937, "alpha": 104.21, "beta": 104.39, "gamma": 106.68}, "sites": [["Ca", "2i", 0.3356, 0.6391, 0.2927], ["Ir", "1a", 0, 0, 0], ["Ir", "1b", 0, 0, 0.5], ["B", "2i", 0.313, 0.6998, 0.7497], ["O", "2i", 0.0706, 0.9002, 0.2463], ["O", "2i", 0.1233, 0.6898, 0.8713], ["O", "2i", 0.2376, 0.415, 0.5771], ["O", "2i", 0.3309, 0.9083, 0.6396], ["O", "2i", 0.3972, 0.252, 0.105]], "relaxed_in": "r²SCAN", "starting_structure": "a calculated one from the Alexandria database"}, "values": {"plasma_frequency_eV": 1.16, "rms_fermi_velocity_1e5_m_per_s": 1.67, "resistivity_times_mean_free_path_1e-16_ohm_m2": 69.7, "lowest_plasma_frequency_eV": 0.42, "highest_plasma_frequency_eV": 1.63, "resistivity_times_mean_free_path_along_best_axis_1e-16_ohm_m2": 38.7, "resistivity_times_mean_free_path_along_worst_axis_1e-16_ohm_m2": 277}, "ground_state": {"method": "r²SCAN", "program": "dft", "energy_above_hull_meV_per_atom": 79, "magnetic_order": "antiferromagnetic"}, "notes_on_the_results": {"notes": ["The plasma frequency is 1.63 eV at 12° from c, 1.10 at 21° from the normal to the ac plane and 0.42 at 4° from the normal to the bc plane, with a root mean square of 1.16. On their own k-mesh, these sums have 0.19 states per eV and atom at the Fermi level.", "The resistivity times λ is 38.7 × 10⁻¹⁶ Ω m² at 17° from c, 73.6 at 22° from the normal to the ac plane and 277 at 8° from the normal to the bc plane, with a harmonic mean of 69.7.", "The remaining notes are on the crystal's structure and ground state.", "The crystal's relaxation began in space group C2/c with 16 atoms in the primitive cell, and didn't keep that symmetry.", "Against the structure on which the magnetic orders were first compared, the lowest one's relaxation shifts atoms by up to 0.34 Å.", "Spin–orbit coupling takes the ground state's density of states at the Fermi level from 0.19 to 0.24 per eV per atom.", "By the formula's charges, its Ir has four 5d electrons, and in an octahedron spin–orbit coupling usually leaves such an ion with no moment (J = 0). So the real crystal may well have no moments on Ir, and no order of them. In our tests K₂OsBr₆ and Ba₂YIrO₆ kept their moments even with the coupling, though both are really non-magnetic (Warzanowski et al., doi:10.1103/PhysRevB.108.125120, 2023; and Hammerath et al., arXiv:1707.06027, 2017)."]}, "run_times": {"this_property": ["r²SCAN single point with band energies, 6 runs (32 atoms, 336 k-points, spin-polarised): from 1.9 min (bands at 122 k-points) to 2.7 min (bands at 320 k-points) on 16 vCPUs, summing to 14 min.", "BoltzTraP2, band interpolation and Boltzmann transport, 3 runs (32 atoms, 20 bands): from 4 s (122 irreducible k-points) to 8 s (866 irreducible k-points) on 4 vCPUs (AMD EPYC), summing to 17 s.", "Together these used 3.8 vCPU-hours."]}}